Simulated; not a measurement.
{"step": "Sc(acac)3* → Sc(acac)2* + acac*", "covered_by": "C2H5*, 7 in the cell, or 3.4 a nm²", "abbreviations": {"acac": "acetylacetonate, C5H7O2"}, "face": "Al₃Sc(111)", "about": "Part of a network of reactions for the thermal atomic layer deposition of Al3Sc on itself. The slab was cut from the crystal at rev-vdW-DF2's lattice (a = 4.094 Å), and is 7.3 Å thick, with its lowest 50% of atoms held and Al and Sc outermost. In rev-vdW-DF2 it had the lowest surface energy of 9 endings of 5 low-index faces that aren't polar, each in its smallest cell, at chemical potentials midway between those of the film's equilibria with its two neighbouring solids. In rev-vdW-DF2's tests of this slab with Cl, CO and an adatom, a finer k-mesh than the energies' moved an energy of adsorption by up to 0.03 eV (2.3%), a wider cell (where the site was the same) by 0.04 eV (2.8%), and more held layers by 0.11 eV (7.6%), where the percentages are of those energies' mean size.", "method": "Plane-wave PAW DFT in our DFT code. rev-vdW-DF2 made the structures and vibrations, from starts that learned potentials proposed, and r²SCAN+rVV10, optB88-vdW and RPBE are single points on those structures. optB88-vdW is close kin to rev-vdW-DF2, so their agreement shows little. RPBE has no dispersion, so it binds large fragments too weakly, to the slab and to each other. A star marks what is adsorbed. Energies are electronic, with no zero-point energy unless they say so. PET-MAD ran with D3 dispersion. The slab is Al84Sc28, with its lowest 56 atoms held, in a cell of 2.03 nm² by 27.5 Å, with a dipole correction. Its k-mesh is 2×2 shifted for structures and 2×2 shifted for energies, which are extrapolated from a Gaussian smearing of 0.2 eV. Each energy had a search for lower electronic states. rev-vdW-DF2's also tested for a magnet, and the other methods have spin only where it found one. In a bond or a structure the slab's atoms are marked (s) and the layer's (l), and z is from the slab's highest atom under the layer alone. Atoms count as bonded within 1.22 times the sum of their covalent radii plus 0.1 Å, and hollows of different stacking aren't told apart. Wavenumbers are with the slab held still, so by the reduced mass the stretch of a bond to one of its atoms is too low, by up to about half where that atom is much the lighter. The layer is held still too, so the stretch of a heavy atom's bond to one of its light atoms can be several times too low. The layer's copies are spectators, and whatever the equation names is added to them. Every structure has that same count, which stay whole on the slab but are arranged anew, and its energy is taken against the layer alone, as its own search arranged it, which needn't be the lowest way. What is added can squeeze the spectators into the rest of a small cell, which can cost more than on a wide face at this coverage. Only a metal atom that is added, bare or in a complex, may bond to spectators, and not if one of its ligands is their like. Any other bond to one counts as another species, and so as another step. Whether such a layer would form, or last at a process's temperature, isn't tested here. Each reactant and product is at its lowest found, in a cell of its own with the whole layer. But Sc(acac)3* was sought by landing the free molecule, so a lower form may lie behind a barrier. A path may pass through such a form, and the values still count from the given one.", "the_layer_alone_in_rev-vdW-DF2": {"copies_by_their_bonds": {"C to 1 Al and 1 Sc; H to 1 Sc": 4, "C to 1 Al and 1 Sc; C to 1 Sc": 3}}, "search": "The learned potential PET-MAD began 32 scans, tried tops in 144 further arrangements of the spectators, and refined the lowest. DFT tried 2 of its lowest paths, and a lower one may exist. Moves between sites, of the spectators too, are taken to be faster than the step.", "known_errors": ["Against 15 barriers of small molecules on Ru, Rh, Ir and NiAl, derived from measurements (three are those of functionals that match molecular beams, one of them RPBE), the mean absolute error was 0.41 eV (46% of the mean size) in rev-vdW-DF2, 0.50 (55%) in r²SCAN+rVV10, 0.35 (39%) in optB88-vdW and 0.16 (18%) in RPBE. On average rev-vdW-DF2 put the 7 from the gas 0.56 eV (77%) too low, the 5 splittings on the surface 0.29 eV (31%) too low and the 3 recombinations 0.28 eV (22%) too high. In rev-vdW-DF2, 29 differences between them of over 0.2 eV (0.87 on average) were 58% off, and 86% had the right sign. So rev-vdW-DF2 missed our pass mark (0.2 eV and 25%, with differences under 50% off and 85% right in sign). RPBE met it. Trends between faces are barely tested. No measured case had a halogen, a precursor or a large ligand, or was on Mo or a silicide.", "In all 26 whole reactions that were checked against tabulated enthalpies (of metal halides, carbonyls and RuO₄), all four methods put the way from the gaseous precursor to the film too far uphill, by a mean 1.6 to 1.9 eV a molecule (47% to 57% of the mean size). Their spread doesn't show this error, and how it's shared among the steps is unknown.", "That check is of clean faces. Among spectators only two values were checked, water's binding among O on Ru and CO's barrier to burning among O on Rh (with 0.44 of a layer, against the measured 0.5), and the mean absolute error was 0.18 eV (20% of the mean size) in rev-vdW-DF2, 0.33 (37%) in r²SCAN+rVV10, 0.18 (21%) in optB88-vdW and 0.27 (30%) in RPBE. These are too few for a pass.", "A lower arrangement may exist. A fragment that is no step's reactant has seldom had such a start.", "Of 161 random states and tops on covered faces, a search twice as long from another seed found one lower by over 0.1 eV for 29 (18%), by 1.12 eV at most, and only a higher one for 25. It found one for 1 of the 2 that had none.", "In 14 random cases with no spin in the narrower cells, VASP's r²SCAN+rVV10 gave the saddles' heights over their two ends within 0.008 eV of this program's on average (1.0% of their mean size), and 0.04 eV at worst."], "outcome": "The top is a saddle that was converged on DFT's forces, with a negative curvature along its mode. DFT relaxations from its two sides gave the structures before and after it. Those could stop at 0.05 eV/Å, so either may be a shelf and no true minimum. It's the highest point of a path of several stages, not all of which DFT followed.", "top_above_the_reactants_eV": {"covered": {"rev-vdW-DF2": 0.85, "r²SCAN+rVV10": 0.86, "optB88-vdW": 0.83, "RPBE": 0.41, "range": "0.45 eV, 61% of their mean size (0.03 eV without RPBE)"}, "clean": {"rev-vdW-DF2": 0.54, "r²SCAN+rVV10": 0.72, "optB88-vdW": 0.58, "RPBE": 0.24}}, "top_above_the_free_molecule_eV": {"covered": {"rev-vdW-DF2": -0.58, "r²SCAN+rVV10": -0.61, "optB88-vdW": -1.07, "RPBE": 3.91, "range": "4.98 eV, 323% of their mean size (0.49 eV without RPBE)", "signs": "differ, but only by RPBE's"}, "clean": {"rev-vdW-DF2": -2.37, "r²SCAN+rVV10": -2.38, "optB88-vdW": -2.57, "RPBE": 0.96}}, "rise_of_the_top_from_the_clean_face_eV": {"rev-vdW-DF2": 1.79, "r²SCAN+rVV10": 1.77, "optB88-vdW": 1.5, "RPBE": 2.95, "range": "1.45 eV, 72% of their mean size (0.29 eV without RPBE)", "signs": "agree"}, "entrance": "PET-MAD pressed the molecule through the layer onto the slab and lifted it off in several ways, and DFT relaxed only the highest point of the lowest one or two, with the height of its centre held and springs that keep its bonds from stretching far, which can raise it. A point whose layer then moved by over 0.8 Å is passed over, so the easiest way in may be lower. It lay 4.6 Å from the slab, and at -0.21 eV against the free molecule in rev-vdW-DF2. So no clear barrier over the gas was seen, but the potential may hide one further in. The layer moved by up to 0.3 Å in that relaxation, so a point further in may lie higher.", "rates": {"about": "By transition-state theory, at kT/h over the highest in free energy of the top and the two sides, with no tunnelling, diffusion or count of equivalent paths. Where two fragments meet, a constant is per site, and is to be multiplied by both coverages. The adsorbate's atoms vibrate harmonically on a rigid slab, with imaginary modes and those under 50 cm⁻¹ raised to that, which understates the entropy of what is loosely bound. They leave out the layer's own vibrations and the entropy of its arrangements. The products apart have no energy here, so no rise to them is counted.", "°C": [200, 300, 400], "forward": {"rev-vdW-DF2_zero_point_change_to_the_top_eV": -0.01, "rev-vdW-DF2_prefactor_over_the_top_at_300_°C_per_s": "1.9e+13", "log10_rate_constant_per_s": {"rev-vdW-DF2": [4.3, 5.9, 7.0], "r²SCAN+rVV10": [4.1, 5.8, 6.9], "optB88-vdW": [4.5, 6.1, 7.2], "RPBE": [8.9, 9.7, 10.3], "range": [4.8, 3.9, 3.4], "range_without_RPBE": [0.4, 0.3, 0.3]}}, "from_the_gas": {"about": "Of an ideal gas that is trapped at every collision, and then either leaves or takes this step, on 15 sites a nm². It assumes a free way to where the path begins, which may be a ready hole in the layer, so the real chance may be orders of magnitude lower.", "collisions_per_site_and_s_at_10_Pa": [4400.0, 4000.0, 3700.0], "log10_chance_per_collision_if_the_way_in_is_free": {"rev-vdW-DF2": [-3.6, -4.7, -5.5], "r²SCAN+rVV10": [-3.3, -4.5, -5.2], "optB88-vdW": [0.0, -0.6, -1.8], "RPBE": [-51.5, -44.2, -39.1], "range": [51.5, 43.6, 37.3], "range_without_RPBE": [3.6, 4.1, 3.7]}}}, "in_rev-vdW-DF2": {"apart": {"Sc(acac)3*": "Sc to 3 Al; C to 1 Sc (×3); O to 1 Al (×2); C to 1 Al; O to 1 Al and 1 Sc; O to 1 Sc"}, "along_the_path": {"before": {"eV_against_the_top_on_the_structures_mesh": -0.06, "parting_Sc1–O29_Å": 2.16, "bonded": "Sc to 3 Al and 1 Sc; O to 1 Al and 1 Sc (×2); O to 1 Sc (×2); C to 1 Al"}, "top": {"eV_against_the_top_on_the_structures_mesh": 0.0, "parting_Sc1–O29_Å": 2.65, "bonded": "Sc to 3 Al and 1 Sc; O to 1 Al and 1 Sc (×2); O to 1 Sc (×2); C to 1 Al"}, "after": {"eV_against_the_top_on_the_structures_mesh": -0.16, "parting_Sc1–O29_Å": 3.85, "bonded": "Sc to 3 Al and 1 Sc; O to 1 Al and 1 Sc (×2); O to 1 Sc (×2); C to 1 Al"}}, "at_the_top": {"bonds_to_the_slab_Å": {"Sc1–Al(s)": [2.95, 2.99, 3.25], "Sc1–Sc(s)": [3.62], "O21–Al(s)": [2.0], "O21–Sc(s)": [2.24], "O29–Sc(s)": [2.14], "C34–Al(s)": [2.19], "O35–Al(s)": [1.93], "O35–Sc(s)": [2.31], "O43–Sc(s)": [2.17]}, "own_bonds_Å": {"C2–C6": 1.5, "Sc1–O7": 2.09, "C6–O7": 1.28, "C6–C8": 1.4, "C8–C10": 1.4, "C10–C11": 1.5, "Sc1–O15": 2.08, "C10–O15": 1.29, "C16–C20": 1.49, "C20–O21": 1.32, "C20–C22": 1.4, "C22–C24": 1.4, "C24–C25": 1.5, "Sc1–O29": 2.65, "C24–O29": 1.32, "C30–C34": 1.52, "Sc1–O35": 2.24, "C34–O35": 1.5, "C34–C36": 1.48, "C36–C38": 1.36, "C38–C39": 1.5, "Sc1–O43": 2.13, "C38–O43": 1.37}, "bader_charge_e": -2.36, "bader_charges_e": {"Sc1": 1.85, "C2": 0.01, "C6": 0.76, "O7": -1.18, "C8": -0.06, "C10": 0.76, "C11": 0.01, "O15": -1.19, "C16": 0.01, "C20": 0.64, "O21": -1.35, "C22": -0.03, "C24": 0.66, "C25": 0.01, "O29": -1.24, "C30": 0.01, "C34": -0.11, "O35": -1.32, "C36": -0.07, "C38": 0.45, "C39": 0.02, "O43": -1.25}, "work_function_eV": {"the_layer_alone": 3.45, "with_it": 2.81}, "wavenumbers_cm-1": "79i 47 60 74 81 90 92 95 103 107 113 116 119 141 148 156 158 169 180 182 183 190 196 201 215 219 226 237 251 255 258 272 277 297 317 353 391 391 406 411 419 425 468 473 494 506 521 532 561 587 633 636 640 672 706 766 771 803 883 903 914 926 927 934 979 987 987 998 998 1001 1004 1005 1008 1009 1012 1039 1143 1155 1166 1174 1251 1266 1286 1308 1333 1340 1341 1342 1343 1345 1364 1376 1402 1403 1408 1410 1417 1418 1421 1424 1429 1429 1436 1450 1504 1511 1518 1595 2864 2877 2932 2937 2945 2946 2948 2955 2992 2995 2997 2999 3004 3016 3030 3035 3043 3044 3054 3081 3113", "to_the_nearest_spectators_Å": ["H19–H(l) 1.82", "H17–H(l) 2.01", "H31–H(l) 2.09"], "structure_Å": "Sc1 0.00 0.00 2.14; C2 2.14 0.60 5.98; H3 2.38 1.66 5.77; H4 1.91 0.49 7.04; H5 3.04 0.02 5.74; C6 1.01 0.16 5.09; O7 1.20 0.27 3.83; C8 -0.18 -0.34 5.65; H9 -0.26 -0.40 6.74; C10 -1.26 -0.77 4.88; C11 -2.49 -1.31 5.57; H12 -3.39 -0.80 5.18; H13 -2.44 -1.19 6.65; H14 -2.61 -2.38 5.33; O15 -1.28 -0.75 3.60; C16 -2.06 -4.74 3.50; H17 -2.91 -4.03 3.45; H18 -1.86 -4.97 4.55; H19 -2.38 -5.65 2.98; C20 -0.86 -4.13 2.85; O21 -0.85 -4.02 1.54; C22 0.24 -3.74 3.63; H23 0.24 -4.05 4.67; C24 1.29 -2.93 3.19; C25 2.50 -2.71 4.04; H26 2.34 -2.98 5.09; H27 2.85 -1.67 3.96; H28 3.32 -3.35 3.64; O29 1.28 -2.32 2.03; C30 -3.47 1.91 2.74; H31 -3.87 2.80 3.24; H32 -4.32 1.43 2.22; H33 -3.10 1.21 3.52; C34 -2.35 2.29 1.79; O35 -1.78 1.02 1.23; C36 -1.32 3.08 2.49; H37 -1.71 3.88 3.13; C38 0.03 2.94 2.48; C39 0.97 3.77 3.30; H40 1.70 4.28 2.63; H41 0.44 4.52 3.89; H42 1.56 3.12 3.97; O43 0.66 1.98 1.72; Sc(s) 1.87 2.18 -0.07; Al(s) 1.31 -0.53 -0.46; Al(s) -1.29 -1.50 -0.44; Al(s) -0.84 1.27 -0.43; Sc(s) 0.77 -3.28 0.17; Al(s) -1.94 -4.51 -0.06; Al(s) -2.98 3.26 -0.08; Sc(s) -3.52 0.29 -0.10; H(l) -1.73 -7.17 2.23; H(l) -4.23 -2.57 3.79; H(l) -4.69 4.46 2.25"}}, "notes": ["In RPBE the reactant lies above the free molecule at this structure, so barriers and rates from that state mean little there."], "run_times": ["a search for a fragment's layers with the learned potential PET-MAD (287 atoms): 15,660 s on 16 vCPUs (Intel Xeon).", "anneals by molecular dynamics, and relaxations with a learned potential, and not DFT (161 atoms): 42 s on one shared H100.", "relaxations with a learned potential, and not DFT (161 atoms): 2 s on one shared H100.", "rev-vdW-DF2 relaxation of a slab in our DFT code, 4 runs (161 atoms): 114 to 384 s each on 16 vCPUs (AMD EPYC, Intel Xeon).", "rev-vdW-DF2 single point on a slab in our DFT code, with a search for lower electronic states, 4 runs (161 to 204 atoms): 58 to 582 s each on 16 vCPUs (AMD EPYC, Intel Xeon).", "a search for a fragment's poses with the learned potential PET-MAD (155 atoms): 2,924 s on 16 vCPUs (AMD EPYC).", "a search for a step's saddles with the learned potential PET-MAD, 2 runs (155 to 204 atoms): 4,273 to 6,262 s each on 16 vCPUs (AMD EPYC, Intel Xeon).", "a search for a fragment's poses among spectators with the learned potential PET-MAD (204 atoms): 3,720 s on 16 vCPUs (AMD EPYC).", "rev-vdW-DF2 search for a saddle and its ends in our DFT code, with the learned potential PET-MAD choosing the steps (204 atoms): 2,482 s on 16 vCPUs (Intel Xeon).", "r²SCAN+rVV10 single point on a slab in our DFT code, with a search for lower electronic states, 2 runs (161 to 204 atoms): 382 to 395 s each on 16 vCPUs (Intel Xeon).", "optB88-vdW single point on a slab in our DFT code, with a search for lower electronic states, 2 runs (161 to 204 atoms): 80 to 164 s each on 16 vCPUs (Intel Xeon).", "RPBE single point on a slab in our DFT code, with a search for lower electronic states, 2 runs (161 to 204 atoms): 29 to 51 s each on 16 vCPUs (AMD EPYC).", "rev-vdW-DF2 force constants of an adsorbate by finite differences in our DFT code, 8 runs (204 atoms): 827 to 2,935 s each on 16 vCPUs (AMD EPYC, Intel Xeon)."]}